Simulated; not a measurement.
{"formula": "HgNpSnCl6", "space_group": "P312", "property": "relaxed structure and formation energy", "method": {"name": "r²SCAN+rVV10", "program": "dft", "known_error": "On compounds of Pa to Cm in our tests, with or without rVV10, it missed over 50 measured formation enthalpies by 0.07 to 0.08 eV per atom and 147 volumes by 2.2% on average."}, "notes": ["A learned potential took the relaxation's first steps, and DFT finished it. No distortion of lower symmetry was looked for, except any that an order of spins or orbitals brings, so the crystal may be unstable against one.", "The values with spin–orbit coupling rest on a further run, with no atom moved and the spins started along c. All the others leave it out. With Pa to Cm we haven't tested the coupling's effect on the formation energy against measurement, and it can differ much between functionals and between programs.", "The hull is built from a list of measured and predicted phases of these elements, in the same method. Most of those were relaxed by a learned potential and then loosely by DFT, which in a few left the potential's cell as it was.", "In our tests the cohesive energies of Th to Cm missed by up to 1 eV per atom.", "Our list of phases has no other structure of this formula, so none was compared.", "A partly filled 5f shell has several states in r²SCAN, and a calculation can end in one that is up to 0.1 eV per atom above the lowest, with another gap and another ranking of the magnetic orders.", "The moments on neptunium are the spins alone, without the orbital moment, which opposes the spin and is usually as large or larger. The real moments on neptunium, and their order, may be quite different, or they may vanish.", "Neptunium has no stable isotope, so this crystal is radioactive.", "r²SCAN+rVV10 can choose the wrong magnetic order, or give one to a crystal that really has none."], "caution": "Some of these results are doubtful; see the notes after them.", "values": {"formation_energy_eV_per_atom": -1.522, "energy_above_hull_meV_per_atom": 173, "cohesive_energy_eV_per_atom": 3.41, "band_gap_eV": 0.71, "gap_is_direct": false, "least_direct_gap_eV": 0.75, "density_g_per_cm3": 3.9, "volume_Å3_per_atom": 36.43, "magnetic_order": "ferromagnetic", "kind_of_order_is_decided_in_this_method": false, "net_moment_μB_per_formula_unit": 3.0, "formation_energy_with_spin_orbit_eV_per_atom": -1.505, "band_gap_with_spin_orbit_eV": 0.64, "dimensions_of_bonding": 3, "is_polar": false, "nearest_neighbours_Å": {"Np–Cl": 2.62, "Sn–Cl": 2.83, "Hg–Cl": 3.45}, "neighbours": {"Hg": "6 Cl at 3.45 Å [HgCl₆ octahedron, angles 86 to 97°]", "Np": "6 Cl at 2.62 Å [NpCl₆ octahedron, angles 84 to 95°]", "Sn": "6 Cl at 2.83 Å [SnCl₆ octahedron, angles 76 to 96°]", "Cl": "1 Np at 2.62 Å, 1 Sn at 2.83 Å and 1 Hg at 3.45 Å"}, "lowest_mixture_of_other_formulas": [{"formula": "NpCl3", "space_group": "P6_3/m", "share_of_atoms": 0.444, "formation_energy_eV_per_atom": -2.533, "structure_is_from": "the Materials Project"}, {"formula": "SnCl2", "space_group": "Pnma", "share_of_atoms": 0.333, "formation_energy_eV_per_atom": -1.218, "structure_is_from": "the Materials Project"}, {"formula": "HgCl", "space_group": "I4/mmm", "share_of_atoms": 0.222, "formation_energy_eV_per_atom": -0.738, "structure_is_from": "the Materials Project"}], "energy_above_that_mixture_meV_per_atom": 173}, "structure": {"cell": {"a": 7.232, "c": 7.238}, "sites": [["Hg", "1a", 0, 0, 0], ["Np", "1d", "1/3", "2/3", 0.5], ["Sn", "1f", "2/3", "1/3", 0.5], ["Cl", "6l", 0.0214, 0.3848, 0.2942]], "relaxed_in": "r²SCAN+rVV10", "before_relaxation": {"source": "a calculated one from the Alexandria database", "space_group": "P312", "cell": {"a": 7.275, "c": 8.816}, "sites": [["Hg", "1a", 0, 0, 0], ["Np", "1d", "1/3", "2/3", 0.5], ["Sn", "1f", "2/3", "1/3", 0.5], ["Cl", "6l", 0.0233, 0.3814, 0.3322]]}}, "notes_on_the_results": {"notes": ["The crystal's relaxation moved far from the starting structure.", "Through its 6 Cl, Hg shares corners with 6 Np and 6 Sn. Through its 6 Cl, Np shares edges with 3 Sn, and corners with 6 Hg. Through its 6 Cl, Sn shares edges with 3 Np, and corners with 6 Hg.", "The crystal's strongest bonds, judged by their lengths, formed layers before its relaxation, and now form a three-dimensional network. A bond that joins them, Hg–Cl, has shortened from 3.98 to 3.45 Å.", "The formation energy is relative to solid Hg, α-Np, grey Sn and Cl₂ molecules.", "The magnetic order is undecided, since the lowest states are too close to rank with confidence. The spins lie 7.2 Å or more apart and hardly couple, so they would be paramagnetic at all but the lowest temperatures.", "The gap depends on the order: in r²SCAN+rVV10 and on the same k-points, another state, with opposed spins and no net moment, has a gap that is 0.09 eV wider.", "The band gap is indirect, from Γ to a point near k = (0.65, −0.31, 0.37). Both edges of the gap belong to the majority spin. The least direct gap within one spin lies at Γ. r²SCAN puts the filled 5f levels of neptunium too high and the empty ones too low, so the real gap may be much wider than r²SCAN's, as it was by 1.5 to 2 eV in our tests of three dioxides. Here k is in the reciprocal axes of the conventional cell.", "Spin–orbit coupling changes the gap by at most a third, and on average narrows the direct gaps by under a third of the least one, so the bands are taken not to be inverted by it."]}, "run_times": {"relaxation_and_ground_state": ["The learned potential PET-OMat, first guess at the structure, which DFT may not use (9 atoms): 10 s on 4 vCPUs (AMD EPYC).", "r²SCAN+rVV10 single point, 6 runs (9 atoms): from 39 s (4×4×4 k-mesh, light settings) to 68 s (96 k-points, spin-polarised, light settings) on 4 vCPUs, summing to 5.3 min.", "r²SCAN+rVV10 single point, 7 runs (spin-polarised): from 28 s (18 atoms, 32 k-points, light settings) to 63 s (18 atoms, 48 k-points, light settings) on 16 vCPUs (Intel Xeon), summing to 4.6 min.", "r²SCAN+rVV10 relaxation, 5 runs (spin-polarised): from 47 s (9 atoms, 4×4×4 k-mesh, 2 steps) to 6.6 min (9 atoms, 24 k-points, 20 steps) on 16 vCPUs (Intel Xeon), summing to 11 min.", "r²SCAN+rVV10 single point with band energies, 3 runs (9 atoms, spin-polarised): from 25 s (4×4×4 k-mesh, bands at 15 k-points) to 54 s (150 k-points, bands at 22 k-points) on 16 vCPUs (Intel Xeon), summing to 2.2 min.", "r²SCAN+rVV10+SOC single point with band energies, 2 runs (9 atoms, 4×4×4 k-mesh): 4.0 min (bands at 15 k-points) and 8.1 min (with a search for the band edges over many further k-points) on 16 vCPUs (Intel Xeon).", "Together these used 8.4 vCPU-hours."]}}